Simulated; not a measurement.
{"formula": "Y3Mg3Pt2Au", "space_group": "P-62m", "property": "orbital make-up of the electronic states", "method": {"name": "r²SCAN, with Löwdin's projections of the states", "program": "our DFT code", "known_error": "In our tests on 61 crystals, our DFT code and VASP agreed within 0.05 eV on a centre and 1 point on a share nine times in ten, but another choice of orbitals often changes a share by 10 to 60% of itself, and typically moves a centre by 0.1 eV, or by 0.3 for an early metal's d and 0.7 for a metal's p."}, "notes": ["Our DFT code projects the states on free atoms' orbitals, made orthogonal by Löwdin's method, and our own script averages over energy, so counts and shares are approximate.", "A shell's centre is the mean energy of the middle 80% of its filled states, over all its element's atoms, and its marks are the means around their 10% and 90% points. Its count includes its share of the bonds, so a formally empty shell has one too.", "Energies are from the Fermi level, and states are counted down to −12 eV, or −17 for Y 4d. A shell may have gaps between its marks, so its centre is a mean and needn't be a level. Weight in a distant band can pull a mark far out, and the centre too.", "Densities of states are of both spins, and are converged to about 5%, except beside narrow peaks and in dips. Those at the Fermi level are averaged over about 0.1 eV, so beside a steep edge they take in its tail.", "The rest of the states lies in shells that aren't named, such as most elements' outer s, or in no orbital, as between the atoms. Most metals' empty p shells aren't projected on, so their neighbours' counts and shares take in part of that weight.", "The d shell of Y is wide enough to take in part of the neighbours' states, so its weight in the filled states and at the Fermi level can be too high.", "These states are calculated without spin–orbit coupling, which would split Au 5d and Pt 5d."], "structure": {"cell": {"a": 7.437, "c": 4.061}, "sites": [["Y", "3f", 0.4159, 0, 0], ["Mg", "3g", 0.7505, 0, 0.5], ["Pt", "2d", "1/3", "2/3", 0.5], ["Au", "1a", 0, 0, 0]], "relaxed_in": "r²SCAN", "starting_structure": "a calculated one from the Open Quantum Materials Database"}, "values": {"filled_shells": {"Y 4d": {"electrons_per_atom": 2.2, "centre_eV": -2.32, "lower_mark_eV": -4.8, "upper_mark_eV": -0.2}, "Pt 5d": {"electrons_per_atom": 9.1, "centre_eV": -3.51, "lower_mark_eV": -4.0, "upper_mark_eV": -2.7}, "Au 5d": {"electrons_per_atom": 9.7, "centre_eV": -5.37, "lower_mark_eV": -5.8, "upper_mark_eV": -4.8}}, "states_at_the_fermi_level_per_eV_per_atom": 0.8, "mean_states_per_eV_per_atom_in_ranges_from_the_fermi_level": {"−1.5 to 0 eV": 0.43, "−0.3 to 0 eV": 0.73, "0 to 0.3 eV": 0.75, "0 to 1.5 eV": 0.56}, "shares_at_the_fermi_level_percent": {"Y 4d": 56, "Pt 5d": 5, "Au 5d": 1, "the rest": 38}, "states_at_the_fermi_level_per_eV_per_atom_of_its_element": {"Y 4d": 1.34, "Pt 5d": 0.17, "Au 5d": 0.07}}, "ground_state": {"method": "r²SCAN", "program": "our DFT code", "energy_above_hull_meV_per_atom": 10, "magnetic_order": "none"}, "notes_on_the_results": {"notes": ["Within 1.5 eV of the Fermi level the density of states, per eV and atom and averaged over about 0.1 eV, is highest (0.81) at +0.05 eV. It stays above half of that from −0.78 to +1.28 eV. Within 1.5 eV of the Fermi level it is lowest (0.23) at −1.10 eV."]}, "run_times": {"this_property": ["Our DFT code, r²SCAN single point with density of states (9 atoms, 324 k-points, 1,600-point k-mesh for the density of states): 23 s on 16 vCPUs (AMD EPYC)."]}}